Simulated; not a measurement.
{"formula": "MgAu5Al", "space_group": "P4/mmm", "property": "core-level shift in X-ray photoemission", "of": {"line": "Mg 2p", "reference": "magnesium, in space group 194"}, "method": {"name": "r²SCAN without spin–orbit coupling, with a core electron lifted to the Fermi level on one atom in a supercell of 28 atoms, and the valence electrons relaxed (ΔSCF). Our own script subtracts the reference crystal's result", "program": "VASP 6.6.1", "known_error": "In our tests on 43 lines of metals it missed the measured shifts by 0.3 eV on average, and Pd's and Pt's in intermetallics were about 0.6 too high."}, "notes": ["A positive shift is a higher binding energy than the reference's. The initial-state part is from the level's depth in the ground state, and the screening part is positive where the hole is screened less well than in the reference. Satellites, vibrations and surfaces are left out.", "The level's depth is from the crystal's own cell, and the screening part from two runs of the supercell with the same settings, with the hole and without. There the hole's atom is a species of its own, and the others may have softer PAW files.", "The reference was calculated at its measured structure."], "structure": {"cell": {"a": 4.235, "c": 6.945}, "sites": [["Mg", "1a", 0, 0, 0], ["Au", "1c", 0.5, 0.5, 0], ["Au", "4i", 0, 0.5, 0.2847], ["Al", "1d", 0.5, 0.5, 0.5]], "relaxed_in": "r²SCAN", "starting_structure": "a guess, made by putting other elements into another crystal's structure, and relaxing or resizing it with learned potentials"}, "values": {"binding_energy_from_the_fermi_level_eV": 50.2, "binding_energy_shift_eV": 0.7, "initial_state_part_eV": 0.15, "screening_part_eV": 0.55, "counted_from": "the Fermi level", "reference_counted_from": "the Fermi level"}, "ground_state": {"method": "r²SCAN", "program": "our DFT code", "energy_above_hull_meV_per_atom": 5, "magnetic_order": "none"}, "run_times": {"this_property": ["VASP, r²SCAN ground state with its core levels, 2 runs: 19 s (2 atoms, 5,733 k-points) and 96 s (7 atoms, 720 k-points) on 16 vCPUs (AMD EPYC).", "VASP, r²SCAN ΔSCF core-level binding energy from a ground state and a core-hole run, 2 runs: 2.1 min (36 atoms, 48 k-points) and 2.7 min (28 atoms, 75 k-points) on 16 vCPUs.", "Together these used 1.8 vCPU-hours.", "Its runs, timed or not, include those on its reference."]}}